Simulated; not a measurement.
{"formula": "K3Tm2ScSe6", "space_group": "C2/m", "property": "relaxed structure and formation energy", "method": {"name": "r²SCAN+rVV10", "program": "our DFT code"}, "notes": ["A learned potential took the relaxation's first steps, and DFT finished it. No distortion of lower symmetry was looked for, except any that an order of spins or orbitals brings, so the crystal may be unstable against one.", "The hull is built from a list of measured and predicted phases of these elements, in the same method. Most of those were relaxed by a learned potential and then loosely by DFT, which in a few left the potential's cell as it was.", "A label such as K1 counts that element's sites, in the structure's order.", "The formation energy is relative to bcc K, hcp Tm (taken without spin, though weak 5d moments would lower that metal by about 25 meV per atom in r²SCAN with 4f frozen), hcp Sc (ferromagnetic in r²SCAN+rVV10, unlike the real metal; the moments lower that metal by about 40 meV per Sc atom) and trigonal Se.", "Our list of phases has no other structure of this formula, so none was compared.", "Tm is calculated as trivalent, with its 4f electrons held in the core, so their moment and levels are left out. Its PAW file is pslibrary's, regenerated with an added f projector that was set by agreement with VASP.", "Holding 4f in the core leaves false steps in formation energy from one lanthanide to the next. The energy above the hull mostly cancels these steps. A frozen 4f shell overstates the lanthanides' contraction. In our r²SCAN tests against measured cells, insulators' volumes were typically 2% too large with Pr or Nd and 1 to 2% too small with Dy to Tm, against 0.5% too large with Y, La or Lu. Tm's empty 4f level may really lie below the conduction band, and narrow the gap.", "The gap in r²SCAN+rVV10 is usually too narrow, unless a real 4f level lies inside it."], "values": {"formation_energy_eV_per_atom": -1.992, "energy_above_hull_meV_per_atom": 3, "band_gap_eV": 2.04, "gap_is_direct": false, "least_direct_gap_eV": 2.61, "density_g_per_cm3": 4.99, "volume_Å3_per_atom": 26.99, "magnetic_order_without_4f_moments": "none", "dimensions_of_bonding": 3, "is_polar": false, "nearest_neighbours_Å": {"Sc–Se": 2.75, "Tm–Se": 2.82, "K–Se": 3.23}, "neighbours": {"K1": "6 Se (4 at 3.23 and 2 at 3.29 Å) [KSe₆ octahedron, angles 76 to 104°]", "K2": "6 Se (2 at 3.23, 2 at 3.24 and 2 at 3.27 Å) [KSe₆ octahedron, angles 76 to 103°]", "Tm": "6 Se at 2.82 Å [TmSe₆ octahedron, angles 85 to 94°]", "Sc": "6 Se at 2.75 Å [ScSe₆ octahedron]", "Se1": "1 Sc at 2.75 Å, 2 Tm at 2.82 Å and 3 K (2 at 3.24 and 1 at 3.29 Å)", "Se2": "1 Sc at 2.75 Å, 2 Tm at 2.82 Å and 3 K (2 at 3.23 and 1 at 3.27 Å)"}, "lowest_mixture_of_other_formulas": [{"formula": "KTmSe2", "space_group": "R-3m", "share_of_atoms": 0.667, "formation_energy_eV_per_atom": -2.048, "structure_is_by_analogy": true}, {"formula": "KScSe2", "space_group": "R-3m", "share_of_atoms": 0.333, "formation_energy_eV_per_atom": -1.891, "structure_is_by_analogy": true}], "energy_above_that_mixture_meV_per_atom": 3}, "structure": {"cell": {"a": 7.046, "b": 12.202, "c": 7.892, "beta": 107.33}, "sites": [["K", "2a", 0, 0, 0], ["K", "4g", 0, 0.3314, 0], ["Tm", "4h", 0, 0.1665, 0.5], ["Sc", "2d", 0, 0.5, 0.5], ["Se", "4i", 0.2424, 0, 0.7028], ["Se", "8j", 0.2301, 0.3373, 0.7022]], "relaxed_in": "r²SCAN+rVV10", "before_relaxation": {"source": "a calculated one from the Alexandria database", "space_group": "C2/m", "cell": {"a": 7.125, "b": 12.341, "c": 8.016, "beta": 107.24}, "sites": [["K", "2a", 0, 0, 0], ["K", "4g", 0, 0.3316, 0], ["Tm", "4h", 0, 0.1665, 0.5], ["Sc", "2d", 0, 0.5, 0.5], ["Se", "4i", 0.2422, 0, 0.7004], ["Se", "8j", 0.2291, 0.3376, 0.7]]}}, "notes_on_the_results": {"notes": ["Through its 6 Se, Tm shares edges with 3 Tm and 3 Sc. Through its 6 Se, Sc shares edges with 6 Tm. That count leaves out K.", "No moments survive from a start with parallel spins.", "The band gap is indirect, from Γ to the zone-boundary point k = (0, 1, 0). The least direct gap lies at a point near k = (0, 0.85, 0). Here k is in the reciprocal axes of the conventional cell."], "on_the_method": {"known_error": "On compounds with a large volume per atom in our tests, it missed measured formation enthalpies by 0.06 eV per atom and volumes by 1.7% on average. Its competing phases and elements may have used any of our builds. Put on one zero, their energies agreed within 0.13 meV per atom in nine of ten, but about one magnetic run in fifty ended in another state."}}, "run_times": {"relaxation_and_ground_state": ["The learned potential PET-OMat, first guess at the structure, which DFT may not use (12 atoms): 6 s on 4 vCPUs (Intel Xeon).", "Our DFT code, r²SCAN+rVV10 single point (12 atoms, 30 k-points, spin-polarised): 27 s on 4 vCPUs (Intel Xeon).", "Our DFT code, r²SCAN+rVV10 single point (12 atoms, 135 k-points): 12 s on 16 vCPUs (Intel Xeon).", "Our DFT code, r²SCAN+rVV10 relaxation (12 atoms, 30 k-points, 5 steps): 16 s on 16 vCPUs (Intel Xeon).", "Our DFT code, r²SCAN+rVV10 single point with band energies (12 atoms, 30 k-points, bands at 77 k-points): 26 s on 16 vCPUs (Intel Xeon).", "Our DFT code, r²SCAN+rVV10 single point with band energies, 2 runs (12 atoms, 30 k-points): 22 s (bands at 18 k-points) and 28 s (bands at 27 k-points) on 4 vCPUs (Intel Xeon).", "Together these used 20 vCPU-minutes."]}}